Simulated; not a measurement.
{"formula": "LaBi3Ti3O12", "space_group": "Pc", "property": "band gap under pressure", "method": {"name": "r²SCAN, from cells of slightly less and more volume with the shape and atoms relaxed, at 0 K", "program": "dft", "known_error": "In our tests of r²SCAN on nine mostly stiff crystals without moments, the gap's dE/d ln V was on average 1.0 eV from the measured one and its dE/dP 7 meV per GPa, though a soft crystal's error per GPa can be many times that."}, "notes": ["The slopes leave out spin–orbit coupling, which can change them."], "caution": "Some of these results are doubtful; see the notes after them.", "values": {"gap_slope_with_pressure_meV_per_GPa": null, "gap_slope_with_log_volume_eV": null, "least_direct_gap_slope_with_log_volume_eV": null, "hydrostatic_bulk_modulus_GPa": 90.1}, "structure": {"cell": {"a": 16.846, "b": 5.402, "c": 5.427, "beta": 98.96}, "sites": [["La", "2a", 0.0004, 0.2475, -0.0105], ["Bi", "2a", 0.2645, 0.2603, 0.1835], ["Bi", "2a", 0.5552, 0.2296, 0.3373], ["Bi", "2a", 0.7089, 0.2717, 0.917], ["Ti", "2a", 0.129, 0.2508, 0.5686], ["Ti", "2a", 0.388, 0.2464, 0.6951], ["Ti", "2a", 0.8743, 0.2514, 0.4296], ["O", "2a", 0.0153, 0.2063, 0.4981], ["O", "2a", 0.1158, 0.4556, 0.2483], ["O", "2a", 0.141, 0.0432, 0.8481], ["O", "2a", 0.2478, 0.319, 0.5858], ["O", "2a", 0.3533, 0.0283, 0.9398], ["O", "2a", 0.3766, 0.4522, 0.375], ["O", "2a", 0.4922, 0.1967, 0.7401], ["O", "2a", 0.6311, 0.4911, 0.6027], ["O", "2a", 0.6314, 0.0095, 0.1016], ["O", "2a", 0.7688, 0.3006, 0.3683], ["O", "2a", 0.8901, 0.0072, 0.178], ["O", "2a", 0.9074, 0.4961, 0.6953]], "relaxed_in": "r²SCAN", "starting_structure": "a calculated one from the Materials Project"}, "ground_state": {"method": "r²SCAN", "program": "dft", "energy_above_hull_meV_per_atom": 0, "band_gap_eV": 2.79, "band_gap_with_spin_orbit_eV": 2.77, "magnetic_order": "none"}, "notes_on_the_results": {"notes": ["With 2% less and more volume (steps of 0.02 in ln V), and the shape and atoms relaxed, the pressure changes by +1.93 and −1.68 GPa, which is a bulk modulus of 90.1 GPa. Each 1% of volume changes a by 0.42%, b by 0.25% and c by 0.32%, and the angles too.", "The r²SCAN gap changes by +38 meV when squeezed and by −21 meV when stretched. Those make no single slope. The squeezed side alone gives a dE/d ln V of −1.91 eV and the stretched side −1.05, and neither counts as a result.", "The least direct gap changes by +50 meV when squeezed and by −40 meV when stretched. Those make no single slope. The squeezed side alone gives a dE/d ln V of −2.51 eV and the stretched side −2.02, and neither counts as a result.", "The remaining notes are on the crystal's structure and ground state.", "Without spin–orbit coupling, a wide gap in r²SCAN of an oxide of Bi is typically within about 10% of the measured edge of absorption."]}, "run_times": {"this_property": ["r²SCAN relaxation in a fixed cell, 7 runs (38 atoms, 84 k-points): from 2.2 min (7 steps) to 4.3 min (10 steps) on 16 vCPUs (AMD EPYC), summing to 20 min.", "r²SCAN single point with band energies, 3 runs (38 atoms, 24 k-points, bands at 50 k-points): 39 to 60 s each on 16 vCPUs, summing to 2.5 min.", "Together these used 5.9 vCPU-hours."]}}